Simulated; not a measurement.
{"material": "amorphous HfO₂ on InAlAs₂", "family": "amorphous insulators on silicon, germanium and other cubic channels", "design": {"channel": "InAlAs2", "host": "Hf", "guest": null, "share": 0.5, "nitrogen": 0}, "what": "one periodic stack of amorphous HfO₂ and InAlAs₂(001), with two interfaces", "formula": "Al24Hf46In24As40O104", "method": "A stack is periodic, with two abrupt interfaces on InAlAs₂(001), and has no native oxide, interlayer, hydrogen or fixed charge. Both of the channel's faces end in Al and In. The insulator has just enough extra anions to take the electrons of the faces' cut bonds. The channel is an unstrained, ordered cell of eight atoms, and not a random alloy. The insulator was melted and quenched between the faces by the learned potential PET-MAD, with every mass set to 25 u, under restraints that keep the channel whole, its back bonds free of anions, the anions apart and the film unpolarised. Then r²SCAN relaxed it for up to about eight steps at one k-point, with the channel's inner planes held, and lined up the two sides by the potentials at their atoms. The insulator's edges are medians over 6 cells of the glass alone, which PET-MAD quenched and r²SCAN relaxed. They are from PBE0 with 1/ε∞ of exact exchange, in one snapshot of PET-MAD's zero-point and 300 K vibrations. The channel's edges are HSE06's at r²SCAN's lattice, with the valence edge raised as spin–orbit coupling raises r²SCAN's. The code is our DFT code, but for the channel's lattice and spin–orbit shift and the glass's ε∞, which are VASP's.", "check_against_measurements": {"summary": "This method failed its check, against internal photoemission from one group on 12 channels and photoemission from seven groups on silicon. Between channels, a change in the insulator's conduction edge over the channel's valence edge was 0.68 eV off (root mean square), where 0.5 was allowed and predicting no change gives 0.70. A change of insulator was 0.69 eV off for electrons, against 0.64, and 0.87 for holes, against 0.92. Without silica, both were about twice as far off as predicting no change. Against internal photoemission, the conduction edges of insulators other than silica lay 0.5 eV too low on silicon, on average, and 0.5 eV too high on germanium. Barriers for holes were 0.7 eV too high on average, and Al₂O₃'s and HfO₂'s on silicon 0.9 to 2.3 eV too high. Nine of the alloy channels weren't compared, SiGe among them. The channel's gap, which the barrier for electrons subtracts, is unchecked, as are the density, the permittivity and the bonds.", "properties": {}}, "caveats": ["The potential feels no long-range field, and it sets where the ions near the interface end up, and so the interface's dipole. Melting eight pairs again in r²SCAN moved their mean barriers by up to 0.7 eV, and the standard errors leave that out.", "A stack has a gap if r²SCAN gives it over 0.3 eV at its one k-point. The others are averaged in, and the mean is unsound if they are the majority.", "By our own rule, a cell is partly crystallised if its cations' strongest Bragg peak is over half a perfect crystal's. Glassy ones have 0.15 to 0.4 of it, and some lie between.", "The hybrid's gaps of these glasses can miss those of real films by about 2 eV either way. Silica's is 9.9 eV against a measured 8.9 (Afanas'ev and Stesmans, 2000)."], "this_stack": {"electron_barrier_ev": 1.976, "hole_barrier_ev": 2.895, "r2scan_gap_at_one_k_point_ev": 2.03}, "mean_of_all_stacks": {"electron_barrier_ev": 1.93, "hole_barrier_ev": 2.941, "percent_with_a_gap": 100.0}, "partly_crystallised": false, "strongest_bragg_peak_of_the_cations": 0.251, "mean_atom_of_the_channel_faces": {"bonds_to_insulator_anions": 2.062, "bonds_to_insulator_cations": 0.125, "bonds_along_the_face": 0.0, "share_with_under_four_bonds": 0.062}, "largest_force_left_ev_angstrom": 0.138, "quench_ps": 13.8, "structure_from_learned_potential": {"lattice_angstrom": [[11.771, 0.0, 0.0], [0.0, 11.771, 0.0], [0.0, 0.0, 31.486]], "sites_fractional": [["Al", 0.0408, 0.0409, 0.4771], ["In", 0.2356, 0.2606, 0.4728], ["Al", 0.9393, 0.4377, 0.4845], ["In", 0.2759, 0.7635, 0.4658], ["Al", 0.4769, 0.0005, 0.4549], ["In", 0.7245, 0.2031, 0.4653], ["Al", 0.4825, 0.4621, 0.4693], ["In", 0.7229, 0.7382, 0.4614], ["As", 0.091, 0.378, 0.4269], ["As", 0.3619, 0.1388, 0.4169], ["As", 0.114, 0.8761, 0.4263], ["As", 0.3943, 0.6162, 0.4234], ["As", 0.6067, 0.3549, 0.4202], ["As", 0.8949, 0.1182, 0.4239], ["As", 0.6071, 0.8767, 0.4147], ["As", 0.8848, 0.6144, 0.4305], ["Al", 0.9977, 0.2503, 0.3752], ["In", 0.2418, 0.994, 0.3739], ["Al", 0.9981, 0.7476, 0.3785], ["In", 0.2415, 0.4965, 0.3778], ["Al", 0.4912, 0.2451, 0.372], ["In", 0.755, 0.0009, 0.3736], ["Al", 0.4963, 0.7443, 0.3722], ["In", 0.747, 0.4952, 0.3776], ["As", 0.1142, 0.125, 0.3271], ["As", 0.3858, 0.375, 0.3271], ["As", 0.1142, 0.625, 0.3271], ["As", 0.3858, 0.875, 0.3271], ["As", 0.6142, 0.125, 0.3271], ["As", 0.8858, 0.375, 0.3271], ["As", 0.6142, 0.625, 0.3271], ["As", 0.8858, 0.875, 0.3271], ["Al", 0.0, 0.0, 0.2804], ["In", 0.25, 0.25, 0.2804], ["Al", 0.0, 0.5, 0.2804], ["In", 0.25, 0.75, 0.2804], ["Al", 0.5, 0.0, 0.2804], ["In", 0.75, 0.25, 0.2804], ["Al", 0.5, 0.5, 0.2804], ["In", 0.75, 0.75, 0.2804], ["As", 0.1142, 0.375, 0.2336], ["As", 0.3858, 0.125, 0.2336], ["As", 0.1142, 0.875, 0.2336], ["As", 0.3858, 0.625, 0.2336], ["As", 0.6142, 0.375, 0.2336], ["As", 0.8858, 0.125, 0.2336], ["As", 0.6142, 0.875, 0.2336], ["As", 0.8858, 0.625, 0.2336], ["Al", 0.0, 0.25, 0.1869], ["In", 0.25, 0.0, 0.1869], ["Al", 0.0, 0.75, 0.1869], ["In", 0.25, 0.5, 0.1869], ["Al", 0.5, 0.25, 0.1869], ["In", 0.75, 0.0, 0.1869], ["Al", 0.5, 0.75, 0.1869], ["In", 0.75, 0.5, 0.1869], ["As", 0.1142, 0.125, 0.1402], ["As", 0.3858, 0.375, 0.1402], ["As", 0.1142, 0.625, 0.1402], ["As", 0.3858, 0.875, 0.1402], ["As", 0.6142, 0.125, 0.1402], ["As", 0.8858, 0.375, 0.1402], ["As", 0.6142, 0.625, 0.1402], ["As", 0.8858, 0.875, 0.1402], ["Al", 0.0056, 0.997, 0.097], ["In", 0.2575, 0.2457, 0.0926], ["Al", 0.0012, 0.5001, 0.0956], ["In", 0.2568, 0.7483, 0.0916], ["Al", 0.5012, 0.9986, 0.0918], ["In", 0.7479, 0.252, 0.0924], ["Al", 0.5038, 0.495, 0.0927], ["In", 0.7496, 0.7478, 0.0938], ["As", 0.123, 0.3853, 0.0509], ["As", 0.393, 0.1233, 0.0433], ["As", 0.1169, 0.8801, 0.0489], ["As", 0.4029, 0.6291, 0.0433], ["As", 0.5967, 0.3571, 0.0449], ["As", 0.9065, 0.1305, 0.0517], ["As", 0.6183, 0.873, 0.0443], ["As", 0.8864, 0.6186, 0.0495], ["Al", 0.0303, 0.2473, 0.0045], ["In", 0.2302, 0.0233, 0.0014], ["Al", 0.998, 0.7538, 0.0055], ["In", 0.2599, 0.5039, 0.0019], ["Al", 0.4706, 0.2399, 0.9799], ["In", 0.792, 0.9797, 0.0129], ["Al", 0.5453, 0.7225, 0.9935], ["In", 0.7418, 0.4859, 0.0105], ["O", 0.4369, 0.6552, 0.8627], ["Hf", 0.9568, 0.4864, 0.8267], ["O", 0.0454, 0.0538, 0.6135], ["Hf", 0.7218, 0.9623, 0.8083], ["O", 0.1844, 0.4642, 0.9411], ["Hf", 0.6701, 0.2129, 0.6407], ["O", 0.5931, 0.175, 0.8576], ["O", 0.2911, 0.6907, 0.7269], ["O", 0.0475, 0.8132, 0.7602], ["O", 0.3619, 0.3949, 0.4923], ["O", 0.5637, 0.0921, 0.4834], ["O", 0.882, 0.5194, 0.7687], ["O", 0.5925, 0.8716, 0.8337], ["Hf", 0.7734, 0.8346, 0.6284], ["O", 0.1851, 0.8641, 0.8197], ["Hf", 0.2185, 0.5742, 0.6848], ["O", 0.2272, 0.5244, 0.5724], ["Hf", 0.482, 0.4883, 0.6594], ["O", 0.0342, 0.6056, 0.6932], ["Hf", 0.2947, 0.0445, 0.6924], ["O", 0.8066, 0.3758, 0.4926], ["Hf", 0.0023, 0.9272, 0.5711], ["Hf", 0.44, 0.9478, 0.8065], ["Hf", 0.6847, 0.3773, 0.5393], ["Hf", 0.9823, 0.1536, 0.66], ["O", 0.5413, 0.9791, 0.9159], ["O", 0.9363, 0.3038, 0.9692], ["Hf", 0.7247, 0.5792, 0.7431], ["Hf", 0.7818, 0.5012, 0.625], ["Hf", 0.5456, 0.5442, 0.8288], ["Hf", 0.2458, 0.295, 0.9386], ["O", 0.1506, 0.1921, 0.9769], ["O", 0.5646, 0.5686, 0.7111], ["O", 0.4528, 0.9962, 0.6734], ["O", 0.2598, 0.2643, 0.8769], ["O", 0.8167, 0.67, 0.6274], ["O", 0.142, 0.4763, 0.7391], ["Hf", 0.9727, 0.4603, 0.7191], ["O", 0.5726, 0.4958, 0.5123], ["O", 0.4811, 0.7605, 0.9471], ["O", 0.3802, 0.7886, 0.7913], ["Hf", 0.5234, 0.9255, 0.6172], ["Hf", 0.6035, 0.634, 0.5622], ["O", 0.644, 0.6199, 0.8763], ["O", 0.2852, 0.312, 0.8004], ["O", 0.9966, 0.3306, 0.789], ["O", 0.9606, 0.0668, 0.7172], ["O", 0.7538, 0.9548, 0.7423], ["O", 0.7314, 0.3428, 0.6029], ["O", 0.873, 0.8764, 0.8029], ["Hf", 0.3795, 0.0211, 0.9064], ["O", 0.3776, 0.9141, 0.4815], ["O", 0.2623, 0.9641, 0.9424], ["O", 0.1816, 0.9696, 0.5614], ["O", 0.0183, 0.7665, 0.5833], ["O", 0.7638, 0.269, 0.762], ["O", 0.3899, 0.3718, 0.6222], ["O", 0.5145, 0.2517, 0.7807], ["Hf", 0.4664, 0.6834, 0.7458], ["O", 0.1586, 0.714, 0.8895], ["Hf", 0.2233, 0.8365, 0.7535], ["Hf", 0.6147, 0.3028, 0.7353], ["O", 0.374, 0.8424, 0.603], ["O", 0.9669, 0.2899, 0.7052], ["O", 0.1272, 0.4421, 0.8338], ["O", 0.3686, 0.3567, 0.9772], ["O", 0.0893, 0.2609, 0.619], ["O", 0.1899, 0.9189, 0.6991], ["O", 0.5729, 0.0263, 0.7786], ["O", 0.7067, 0.7973, 0.917], ["O", 0.5917, 0.35, 0.6744], ["Hf", 0.0199, 0.8104, 0.8264], ["Hf", 0.0724, 0.6028, 0.9213], ["Hf", 0.5945, 0.9809, 0.7153], ["O", 0.3812, 0.1742, 0.9382], ["Hf", 0.9226, 0.0957, 0.8597], ["O", 0.9206, 0.8308, 0.6678], ["O", 0.801, 0.7232, 0.7326], ["O", 0.1585, 0.439, 0.651], ["O", 0.7461, 0.533, 0.5609], ["Hf", 0.4244, 0.2513, 0.8339], ["O", 0.3343, 0.9834, 0.7555], ["O", 0.6022, 0.2023, 0.9581], ["O", 0.1697, 0.6789, 0.6353], ["O", 0.5097, 0.9613, 0.5556], ["O", 0.3694, 0.6148, 0.6494], ["O", 0.2089, 0.6375, 0.807], ["O", 0.3807, 0.0837, 0.8431], ["Hf", 0.5308, 0.1371, 0.5444], ["Hf", 0.5418, 0.7854, 0.8899], ["O", 0.9745, 0.4794, 0.8943], ["O", 0.5777, 0.1065, 0.6074], ["O", 0.0352, 0.1242, 0.81], ["O", 0.8123, 0.4016, 0.8491], ["O", 0.6502, 0.438, 0.7834], ["O", 0.3417, 0.4349, 0.6996], ["O", 0.9709, 0.6529, 0.8353], ["Hf", 0.7514, 0.6251, 0.9239], ["O", 0.2808, 0.137, 0.6327], ["Hf", 0.3701, 0.414, 0.5579], ["O", 0.9818, 0.9314, 0.8778], ["O", 0.7739, 0.9893, 0.8713], ["O", 0.4137, 0.5367, 0.7866], ["Hf", 0.6617, 0.1037, 0.9132], ["O", 0.3517, 0.1095, 0.5467], ["O", 0.9683, 0.9597, 0.5124], ["O", 0.9067, 0.8552, 0.982], ["O", 0.0876, 0.6584, 0.9798], ["O", 0.6157, 0.7819, 0.6032], ["O", 0.8372, 0.9307, 0.5871], ["O", 0.7966, 0.2083, 0.8887], ["O", 0.3901, 0.8736, 0.8686], ["O", 0.5146, 0.3105, 0.5545], ["Hf", 0.1916, 0.1401, 0.5778], ["O", 0.961, 0.5089, 0.6157], ["Hf", 0.924, 0.1899, 0.7604], ["Hf", 0.8814, 0.3455, 0.9138], ["O", 0.7879, 0.0206, 0.9487], ["Hf", 0.6952, 0.2923, 0.8268], ["O", 0.0162, 0.433, 0.5306], ["O", 0.4352, 0.5832, 0.5681], ["O", 0.8261, 0.1596, 0.645], ["O", 0.6119, 0.5464, 0.6239], ["O", 0.1282, 0.14, 0.5037], ["Hf", 0.9928, 0.6792, 0.6358], ["O", 0.9088, 0.6967, 0.9211], ["O", 0.6943, 0.205, 0.5311], ["O", 0.776, 0.4616, 0.9429], ["Hf", 0.094, 0.42, 0.5853], ["O", 0.8133, 0.1232, 0.8102], ["Hf", 0.1293, 0.2684, 0.8312], ["Hf", 0.8543, 0.8783, 0.9197], ["O", 0.6302, 0.1542, 0.7022], ["O", 0.5297, 0.8268, 0.7271], ["Hf", 0.2616, 0.3074, 0.6611], ["O", 0.6086, 0.6563, 0.7852], ["O", 0.2791, 0.7596, 0.5334], ["O", 0.6632, 0.6355, 0.9798], ["O", 0.2287, 0.3083, 0.5586], ["O", 0.2363, 0.1975, 0.7087], ["O", 0.6666, 0.9372, 0.659], ["O", 0.0153, 0.2378, 0.8812], ["Hf", 0.8966, 0.8597, 0.731], ["Hf", 0.3395, 0.9254, 0.5445], ["O", 0.6422, 0.7339, 0.5163], ["Hf", 0.2859, 0.7357, 0.8484], ["O", 0.8058, 0.4878, 0.6919], ["Hf", 0.299, 0.6782, 0.5914], ["Hf", 0.2485, 0.4845, 0.7865], ["O", 0.5345, 0.3813, 0.8515]]}, "structure_after_r2scan": {"lattice_angstrom": [[11.771, 0.0, 0.0], [0.0, 11.771, 0.0], [0.0, 0.0, 31.486]], "sites_fractional": [["Al", 0.0373, 0.04, 0.4734], ["In", 0.2352, 0.2618, 0.4736], ["Al", 0.9378, 0.4422, 0.4817], ["In", 0.274, 0.7661, 0.4633], ["Al", 0.4764, 0.0027, 0.4533], ["In", 0.7237, 0.2073, 0.4639], ["Al", 0.481, 0.4667, 0.467], ["In", 0.7295, 0.7456, 0.4609], ["As", 0.0919, 0.3782, 0.4264], ["As", 0.3597, 0.1417, 0.4167], ["As", 0.1124, 0.8767, 0.4245], ["As", 0.3931, 0.6192, 0.4217], ["As", 0.6055, 0.357, 0.4191], ["As", 0.8929, 0.1217, 0.4223], ["As", 0.6079, 0.8775, 0.4143], ["As", 0.8865, 0.6173, 0.4297], ["Al", 0.9988, 0.2516, 0.3746], ["In", 0.2427, 0.9948, 0.3734], ["Al", 0.9979, 0.7479, 0.3773], ["In", 0.2416, 0.4955, 0.3774], ["Al", 0.4909, 0.245, 0.3716], ["In", 0.7547, 0.0014, 0.3731], ["Al", 0.4976, 0.7456, 0.3717], ["In", 0.7474, 0.4965, 0.3776], ["As", 0.1142, 0.125, 0.3271], ["As", 0.3858, 0.375, 0.3271], ["As", 0.1142, 0.625, 0.3271], ["As", 0.3858, 0.875, 0.3271], ["As", 0.6142, 0.125, 0.3271], ["As", 0.8858, 0.375, 0.3271], ["As", 0.6142, 0.625, 0.3271], ["As", 0.8858, 0.875, 0.3271], ["Al", 0.0, 0.0, 0.2804], ["In", 0.25, 0.25, 0.2804], ["Al", 0.0, 0.5, 0.2804], ["In", 0.25, 0.75, 0.2804], ["Al", 0.5, 0.0, 0.2804], ["In", 0.75, 0.25, 0.2804], ["Al", 0.5, 0.5, 0.2804], ["In", 0.75, 0.75, 0.2804], ["As", 0.1142, 0.375, 0.2336], ["As", 0.3858, 0.125, 0.2336], ["As", 0.1142, 0.875, 0.2336], ["As", 0.3858, 0.625, 0.2336], ["As", 0.6142, 0.375, 0.2336], ["As", 0.8858, 0.125, 0.2336], ["As", 0.6142, 0.875, 0.2336], ["As", 0.8858, 0.625, 0.2336], ["Al", 0.0, 0.25, 0.1869], ["In", 0.25, 0.0, 0.1869], ["Al", 0.0, 0.75, 0.1869], ["In", 0.25, 0.5, 0.1869], ["Al", 0.5, 0.25, 0.1869], ["In", 0.75, 0.0, 0.1869], ["Al", 0.5, 0.75, 0.1869], ["In", 0.75, 0.5, 0.1869], ["As", 0.1142, 0.125, 0.1402], ["As", 0.3858, 0.375, 0.1402], ["As", 0.1142, 0.625, 0.1402], ["As", 0.3858, 0.875, 0.1402], ["As", 0.6142, 0.125, 0.1402], ["As", 0.8858, 0.375, 0.1402], ["As", 0.6142, 0.625, 0.1402], ["As", 0.8858, 0.875, 0.1402], ["Al", 0.0047, 0.9986, 0.0959], ["In", 0.2588, 0.2442, 0.0927], ["Al", 0.0014, 0.4999, 0.0949], ["In", 0.2571, 0.7476, 0.0914], ["Al", 0.5017, 0.9984, 0.0911], ["In", 0.7476, 0.2527, 0.0921], ["Al", 0.5049, 0.4952, 0.0917], ["In", 0.7492, 0.7478, 0.0935], ["As", 0.1241, 0.3823, 0.0502], ["As", 0.3946, 0.1248, 0.0417], ["As", 0.1172, 0.8796, 0.0482], ["As", 0.4041, 0.6303, 0.0417], ["As", 0.5975, 0.3564, 0.0432], ["As", 0.9063, 0.1328, 0.0496], ["As", 0.6184, 0.872, 0.0428], ["As", 0.8858, 0.6187, 0.0482], ["Al", 0.0331, 0.2472, 0.0021], ["In", 0.2317, 0.0219, 0.0001], ["Al", 0.9975, 0.7543, 0.0048], ["In", 0.2649, 0.4971, 0.0019], ["Al", 0.4712, 0.2402, 0.9773], ["In", 0.7927, 0.9786, 0.0115], ["Al", 0.5464, 0.7235, 0.991], ["In", 0.7409, 0.4882, 0.0079], ["O", 0.443, 0.6589, 0.8584], ["Hf", 0.9611, 0.4911, 0.8233], ["O", 0.0346, 0.066, 0.6063], ["Hf", 0.7217, 0.9726, 0.8058], ["O", 0.1847, 0.4614, 0.9399], ["Hf", 0.6649, 0.2195, 0.6377], ["O", 0.6012, 0.1789, 0.8554], ["O", 0.2927, 0.6994, 0.7229], ["O", 0.0484, 0.8232, 0.7563], ["O", 0.361, 0.3997, 0.49], ["O", 0.5627, 0.0956, 0.4813], ["O", 0.8815, 0.5263, 0.7659], ["O", 0.5949, 0.8772, 0.8306], ["Hf", 0.7698, 0.8409, 0.6247], ["O", 0.185, 0.8614, 0.8173], ["Hf", 0.2148, 0.5827, 0.6819], ["O", 0.2222, 0.5289, 0.5691], ["Hf", 0.4794, 0.4964, 0.6572], ["O", 0.0304, 0.6106, 0.69], ["Hf", 0.2961, 0.0519, 0.6908], ["O", 0.8055, 0.3789, 0.4901], ["Hf", 0.9971, 0.9306, 0.5665], ["Hf", 0.4424, 0.9513, 0.8045], ["Hf", 0.6829, 0.3828, 0.5366], ["Hf", 0.9781, 0.1589, 0.6561], ["O", 0.5453, 0.981, 0.913], ["O", 0.9465, 0.3102, 0.9657], ["Hf", 0.7278, 0.5874, 0.7398], ["Hf", 0.7792, 0.5069, 0.6224], ["Hf", 0.5508, 0.5474, 0.8257], ["Hf", 0.2465, 0.2937, 0.9363], ["O", 0.152, 0.1893, 0.9742], ["O", 0.5643, 0.5775, 0.7074], ["O", 0.4512, 0.0006, 0.6708], ["O", 0.2621, 0.2678, 0.8739], ["O", 0.8121, 0.6756, 0.6252], ["O", 0.1411, 0.4839, 0.7356], ["Hf", 0.9728, 0.464, 0.717], ["O", 0.5723, 0.502, 0.5093], ["O", 0.4855, 0.7614, 0.9438], ["O", 0.3807, 0.7938, 0.7884], ["Hf", 0.5194, 0.9297, 0.6143], ["Hf", 0.5999, 0.6377, 0.5593], ["O", 0.6504, 0.6217, 0.8729], ["O", 0.2926, 0.314, 0.7974], ["O", 0.9976, 0.3375, 0.7829], ["O", 0.9595, 0.0709, 0.713], ["O", 0.754, 0.9649, 0.739], ["O", 0.7277, 0.349, 0.6003], ["O", 0.8739, 0.8891, 0.7985], ["Hf", 0.3829, 0.0201, 0.9047], ["O", 0.3757, 0.9159, 0.4788], ["O", 0.2648, 0.9648, 0.9407], ["O", 0.1771, 0.9731, 0.5591], ["O", 0.0132, 0.7706, 0.5799], ["O", 0.7649, 0.2724, 0.7558], ["O", 0.385, 0.3775, 0.62], ["O", 0.523, 0.2563, 0.7798], ["Hf", 0.4682, 0.6899, 0.7439], ["O", 0.1714, 0.7031, 0.8894], ["Hf", 0.2251, 0.8432, 0.7506], ["Hf", 0.6138, 0.3103, 0.732], ["O", 0.3705, 0.8462, 0.5998], ["O", 0.9684, 0.2943, 0.7008], ["O", 0.1304, 0.4428, 0.828], ["O", 0.3704, 0.3567, 0.9744], ["O", 0.0912, 0.2675, 0.618], ["O", 0.1906, 0.9271, 0.6964], ["O", 0.5722, 0.0324, 0.7756], ["O", 0.7109, 0.7997, 0.9135], ["O", 0.5872, 0.3571, 0.6712], ["Hf", 0.0178, 0.818, 0.822], ["Hf", 0.0772, 0.6012, 0.9213], ["Hf", 0.5949, 0.9876, 0.7123], ["O", 0.384, 0.1754, 0.9351], ["Hf", 0.9253, 0.1009, 0.8571], ["O", 0.9184, 0.8389, 0.6641], ["O", 0.8026, 0.7321, 0.7289], ["O", 0.1583, 0.4478, 0.6478], ["O", 0.7437, 0.5383, 0.5583], ["Hf", 0.4288, 0.2544, 0.8329], ["O", 0.3347, 0.989, 0.7536], ["O", 0.603, 0.204, 0.9556], ["O", 0.165, 0.6857, 0.6322], ["O", 0.5044, 0.9675, 0.553], ["O", 0.3647, 0.6189, 0.6452], ["O", 0.2204, 0.6335, 0.8042], ["O", 0.3871, 0.0865, 0.8416], ["Hf", 0.5272, 0.1427, 0.5418], ["Hf", 0.5467, 0.7881, 0.887], ["O", 0.9781, 0.4846, 0.89], ["O", 0.5733, 0.1127, 0.6047], ["O", 0.0349, 0.1299, 0.8058], ["O", 0.818, 0.3975, 0.8446], ["O", 0.6534, 0.4424, 0.7796], ["O", 0.3389, 0.4444, 0.6983], ["O", 0.9746, 0.6595, 0.8297], ["Hf", 0.7548, 0.6278, 0.9214], ["O", 0.2752, 0.1407, 0.6305], ["Hf", 0.3658, 0.4196, 0.5554], ["O", 0.9841, 0.9354, 0.8744], ["O", 0.7774, 0.9931, 0.8682], ["O", 0.4206, 0.5395, 0.7827], ["Hf", 0.6664, 0.1062, 0.9117], ["O", 0.3465, 0.1146, 0.5426], ["O", 0.9647, 0.9541, 0.5072], ["O", 0.9079, 0.8553, 0.98], ["O", 0.0867, 0.6594, 0.9789], ["O", 0.6123, 0.7879, 0.6002], ["O", 0.8321, 0.9351, 0.5825], ["O", 0.8071, 0.2055, 0.8905], ["O", 0.3921, 0.875, 0.866], ["O", 0.5108, 0.3164, 0.5515], ["Hf", 0.1863, 0.1434, 0.5752], ["O", 0.9573, 0.5145, 0.6126], ["Hf", 0.9244, 0.1957, 0.7567], ["Hf", 0.8869, 0.3492, 0.9109], ["O", 0.7877, 0.0185, 0.947], ["Hf", 0.6966, 0.2953, 0.8216], ["O", 0.0126, 0.4365, 0.5283], ["O", 0.4301, 0.5879, 0.5638], ["O", 0.8213, 0.1674, 0.6427], ["O", 0.6076, 0.5527, 0.6207], ["O", 0.1226, 0.1394, 0.5009], ["Hf", 0.9884, 0.6866, 0.6332], ["O", 0.9119, 0.6995, 0.9176], ["O", 0.6918, 0.2097, 0.5295], ["O", 0.7801, 0.4639, 0.9398], ["Hf", 0.0904, 0.4255, 0.5828], ["O", 0.8132, 0.136, 0.8084], ["Hf", 0.1336, 0.2721, 0.8272], ["Hf", 0.8582, 0.8797, 0.9175], ["O", 0.6231, 0.1613, 0.6987], ["O", 0.5316, 0.833, 0.7247], ["Hf", 0.2581, 0.3133, 0.6584], ["O", 0.612, 0.6614, 0.7822], ["O", 0.2738, 0.7642, 0.5305], ["O", 0.6645, 0.6372, 0.9768], ["O", 0.2236, 0.3115, 0.5543], ["O", 0.2455, 0.2073, 0.7076], ["O", 0.665, 0.9433, 0.6558], ["O", 0.0207, 0.2442, 0.8768], ["Hf", 0.8973, 0.8705, 0.7274], ["Hf", 0.3352, 0.9298, 0.5416], ["O", 0.6446, 0.7405, 0.515], ["Hf", 0.2887, 0.735, 0.846], ["O", 0.8044, 0.4922, 0.6892], ["Hf", 0.294, 0.6831, 0.5883], ["Hf", 0.2565, 0.4834, 0.7807], ["O", 0.5374, 0.3852, 0.8488]]}, "definitions": "The barrier for holes is the channel's valence edge less the insulator's, and that for electrons is the insulator's conduction edge less the channel's. By our own rule, the glass's valence edge passes over one filled level for every 20 anions, which in oxides usually puts it 0.2 to 0.7 eV under the highest, and with nitrogen can put it further. Its conduction edge passes over up to as many empty levels that are spread over fewer than ten atoms.", "run_times": ["r²SCAN and HSE06 on the channel's crystal in our DFT code (8 atoms): 322 s on 16 vCPUs (Intel Xeon).", "melt, quench and vibrations of the glass with PET-MAD, 6 runs (99 atoms): 858 to 1,550 s each on 4 vCPUs (AMD EPYC, Intel Xeon).", "r²SCAN relaxation of the glass in our DFT code, 6 runs (99 atoms): 121 to 575 s each on 16 vCPUs (AMD EPYC, Intel Xeon).", "levels of the glass in our DFT code, once with HSE06 and twice with dielectric-dependent PBE0, 6 runs (99 atoms): 457 to 883 s each on 16 vCPUs (AMD EPYC, Intel Xeon).", "melt and quench of the insulator on the channel with PET-MAD, 10 runs (238 atoms): 552 to 1,368 s each on 16 vCPUs (AMD EPYC, Intel Xeon).", "r²SCAN relaxation of the stack in our DFT code, 10 runs (238 atoms): 371 to 813 s each on 16 vCPUs (AMD EPYC, Intel Xeon)."]}